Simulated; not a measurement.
{"formula": "ZnC4N6", "space_group": "Pnma", "property": "lattice thermal conductivity", "of": {"temperature_K": 600}, "method": {"name": "the phonons' Boltzmann equation by relaxation times, with three-phonon and isotope scattering, and wave-like tunnelling between branches, on forces from r²SCAN+rVV10", "program": "The DFT code and phono3py 4.13, with our own scripts for the force constants", "known_error": "In our tests near 300 K, some in PBEsol, crystals that were too anharmonic for this method or had imaginary modes came out at 0.3 to 4 times the measured value."}, "notes": ["Wavevectors q are in the reciprocal axes of the conventional cell.", "The remaining notes are on the crystal's structure and ground state.", "The gap in r²SCAN+rVV10 is typically 20 to 30% too narrow, by our tests."], "caution": "Some of these results are doubtful; see the notes after them.", "structure": {"cell": {"a": 7.66, "b": 7.6, "c": 11.33}, "sites": [["Zn", "4c", 0.2162, 0.25, 0.1558], ["C", "4c", 0.0641, 0.25, 0.478], ["C", "4c", 0.3625, 0.25, 0.4724], ["C", "8d", 0.2259, 0.1007, 0.7755], ["N", "4c", 0.004, 0.25, 0.0649], ["N", "4c", 0.1613, 0.25, 0.8039], ["N", "4c", 0.2154, 0.25, 0.5259], ["N", "4c", 0.4187, 0.25, 0.0525], ["N", "8d", 0.226, 0.0425, 0.2569]], "relaxed_in": "r²SCAN+rVV10", "starting_structure": "a measured one from the Crystallography Open Database"}, "values": {"conductivity_W_per_m_K": null}, "ground_state": {"method": "r²SCAN+rVV10", "program": "dft", "energy_above_hull_meV_per_atom": 293, "magnetic_order": "none"}, "notes_on_the_results": {"notes": ["The conductivity isn't settled, since the fitted force constants give imaginary phonons, among them one of 20i cm⁻¹ at q = (0, 1/2, 1/2) (in the Brillouin zone of Pnma), with 55% of its kinetic energy on N, 24% on C and 21% on Zn, so the crystal may be unstable at 0 K in this method, though the error from the fit or the k-points can be as large in a soft mode.", "With the imaginary modes simply left out, phono3py gives 1.6 W/(m K) at 600 K, as a mean over directions, with principal values from 0.50 to 2.8. That is by relaxation times and tunnelling, and without four-phonon scattering. It may be far off, and counts as no value. In our test in DFT, five real crystals with modes of up to 110i cm⁻¹ came out at 0.3 to 1.9 times their measured conductivities.", "Its harmonic spectrum, by frozen waves, leaves it unsettled whether any mode is imaginary. The lowest came out at 18i cm⁻¹ at Γ."]}, "run_times": {"this_property": ["Drawing of randomly displaced supercells: 2 s on 4 vCPUs (AMD EPYC).", "r²SCAN+rVV10 single point, 40 runs: from 9 s (132 atoms, 2 k-points) to 54 s (220 atoms, 3 k-points) on 16 vCPUs (AMD EPYC), summing to 14 min.", "r²SCAN DFPT permittivity and Born charges with their ground state (44 atoms, 18 k-points, 18-point k-mesh for the density and further k-points of its own for the field's response): 18 s on 16 vCPUs (AMD EPYC).", "phono3py, harmonic phonons, after a fit of force constants to given forces (44 atoms, 75 q-points): 3.2 min on 16 vCPUs (AMD EPYC).", "phono3py, phonon Boltzmann transport by relaxation times with three-phonon scattering, after a fit of force constants to given forces (44 atoms, 75 q-points): 4.7 min on 16 vCPUs (AMD EPYC).", "Together these used 5.9 vCPU-hours."]}}